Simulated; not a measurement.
{"formula": "TlIn(SeO4)2", "space_group": "C2/m", "property": "orbital make-up of the electronic states", "method": {"name": "r²SCAN, with Löwdin's projections of the states", "program": "our DFT code", "known_error": "In our tests on 61 crystals, our DFT code and VASP agreed within 0.05 eV on a centre and 1 point on a share nine times in ten, but another choice of orbitals often changes a share by 10 to 60% of itself, and typically moves a centre by 0.1 eV, or by 0.3 for an early metal's d and 0.7 for a metal's p."}, "notes": ["Our DFT code projects the states on free atoms' orbitals, made orthogonal by Löwdin's method, and our own script averages over energy, so counts and shares are approximate.", "A shell's centre is the mean energy of the middle 80% of its filled states, over all its element's atoms, and its marks are the means around their 10% and 90% points. Its count includes its share of the bonds, so a formally empty shell has one too.", "What a shell has below the lowest energy that is counted, as in the 2s bands of N, O and F, is left out, so its count can be short.", "Energies are from the valence-band top, and states are counted down to −12 eV, or −17 for Tl 6s and In 5s. A shell may have gaps between its marks, so its centre is a mean and needn't be a level. Weight in a distant band can pull a mark far out, and the centre too.", "The shares of the highest filled and the lowest empty state are means over any states that are degenerate with them. Those within 0.3 eV can differ, since a flatter band nearby can outweigh that state.", "The rest of the states lies in shells that aren't named, such as most elements' outer s, or in no orbital, as between the atoms.", "These states are calculated without spin–orbit coupling, which would split In 5p, Se 4p and Tl 6p.", "The remaining notes are on the crystal's structure and ground state.", "The gap in r²SCAN is typically 20 to 30% too narrow, by our tests."], "values": {"filled_shells": {"Tl 6s": {"electrons_per_atom": 1.9, "centre_eV": -1.53, "lower_mark_eV": -3.6, "upper_mark_eV": -0.1}, "Tl 6p": {"electrons_per_atom": 0.4, "centre_eV": -2.48, "lower_mark_eV": -6.0, "upper_mark_eV": -1.1}, "In 5s": {"electrons_per_atom": 0.5, "centre_eV": -6.1, "lower_mark_eV": -10.0, "upper_mark_eV": -2.6}, "In 5p": {"electrons_per_atom": 0.7, "centre_eV": -4.66, "lower_mark_eV": -9.2, "upper_mark_eV": -2.0}, "Se 4p": {"electrons_per_atom": 1.4, "centre_eV": -5.34, "lower_mark_eV": -6.4, "upper_mark_eV": -3.3}, "O 2p": {"electrons_per_atom": 4.8, "centre_eV": -2.25, "lower_mark_eV": -6.0, "upper_mark_eV": -0.5}}, "shares_within_0.3_eV_of_the_valence_band_top_percent": {"O 2p": 58, "Tl 6s": 38, "Se 4p": 1, "the rest": 2}, "shares_within_0.3_eV_of_the_conduction_band_bottom_percent": {"O 2p": 27, "In 5s": 25, "Tl 6p": 12, "Se 4p": 2, "In 5p": 1, "Tl 6s": 1, "the rest": 32}, "shares_of_the_highest_filled_state_percent": {"O 2p": 51, "Tl 6s": 46, "the rest": 2}, "shares_of_the_lowest_empty_state_percent": {"In 5s": 26, "O 2p": 24, "Tl 6p": 15, "Se 4p": 3, "the rest": 33}}, "structure": {"cell": {"a": 8.516, "b": 5.597, "c": 8.379, "beta": 95.97}, "sites": [["Tl", "2a", 0, 0, 0], ["In", "2c", 0, 0, 0.5], ["Se", "4i", 0.3798, 0, 0.702], ["O", "4i", 0.2506, 0, 0.541], ["O", "4i", 0.3094, 0, 0.8736], ["O", "8j", 0.0062, 0.2608, 0.3105]], "relaxed_in": "r²SCAN", "starting_structure": "a calculated one, made by putting other elements into a structure from the Materials Project or the Crystallography Open Database and relaxing it with the learned potential PET-OMat"}, "ground_state": {"method": "r²SCAN", "program": "our DFT code", "energy_above_hull_meV_per_atom": 0, "magnetic_order": "none"}, "run_times": {"this_property": ["Our DFT code, r²SCAN single point with density of states (12 atoms, 108 k-points, 1,008-point k-mesh for the density of states): 22 s on 16 vCPUs (AMD EPYC)."]}}